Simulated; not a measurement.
{"formula": "MgMnV4O12", "space_group": "P1", "property": "effective masses", "method": {"name": "r²SCAN+U without spin–orbit coupling or phonons, as the bare bands' conductivity masses, averaged over each edge's carriers at 300 K", "program": "The DFT code and BoltzTraP2 26.3.1"}, "notes": ["A carrier's mass is the harmonic mean over directions.", "The distance to the next band is the least at one k-point, among the states within 0.1 eV of the edge.", "A density-of-states mass is that of one band with both spins which would hold as many carriers.", "The moments are held in their order, which a real crystal may have lost at 300 K. Another order, even of nearly the same energy, can halve or double a heavy mass.", "Values are capped at 50 mₑ. A heavier mass is only rough, and the interpolation's noise can make it far too light.", "The calculated cell is nearly 2 copies of a smaller one. That folds the bands, so the next band can be the same one, brought from another wavevector.", "These masses can depend strongly on the U, and with the same U two codes differed by a quarter in one of our tests. Real carriers in such a crystal may hop as small polarons, which are left out.", "The remaining notes are on the crystal's structure and ground state.", "In our tests on oxides, the gap in r²SCAN with a U missed measured ones by 0.5 eV on average, and was about as often too wide as too narrow.", "r²SCAN+U can choose the wrong magnetic order, or give one to a crystal that really has none."], "caution": "Some of these results are doubtful; see the notes after them.", "values": {"electron_mass_mₑ": 6.6, "electron_masses_by_direction_mₑ": {"at 17° from the normal to the ab plane": 3.6, "at 17° from [1−10]": 8.4, "at 27° from [110]": 16}, "electron_density_of_states_mass_mₑ": 6.1, "effective_density_of_conduction_states_at_300_K_per_cm3": 3.8e+20, "distance_to_the_next_conduction_band_of_its_spin_eV": 0.07, "distance_to_the_conduction_bottom_of_the_other_spin_eV": 0.3, "hole_mass_mₑ": 3.7, "hole_masses_by_direction_mₑ": {"at 13° from [1−10]": 1.6, "at 17° from [110]": 6.2, "normal to the ab plane": "over 50"}, "hole_density_of_states_mass_mₑ": 3.8, "effective_density_of_valence_states_at_300_K_per_cm3": 1.9e+20, "distance_to_the_next_valence_band_of_its_spin_eV": 0.38, "distance_to_the_valence_top_of_the_other_spin_eV": 1.34}, "structure": {"cell": {"a": 4.869, "b": 5.22, "c": 7.623, "alpha": 96.74, "beta": 90.81, "gamma": 90.28}, "sites": [["Mg", "1a", -0.0003, -0.0034, 0.0023], ["Mn", "1a", 0.5029, 0.4852, 0.006], ["V", "1a", 0.0104, 0.5467, 0.7052], ["V", "1a", 0.5072, 0.0501, 0.7047], ["V", "1a", 0.5083, 0.0893, 0.2531], ["V", "1a", 0.9986, 0.6003, 0.2539], ["O", "1a", 0.1561, 0.6228, 0.9245], ["O", "1a", 0.1734, 0.9024, 0.2372], ["O", "1a", 0.1873, 0.293, 0.6344], ["O", "1a", 0.2845, 0.4027, 0.2462], ["O", "1a", 0.3176, 0.7969, 0.6425], ["O", "1a", 0.3663, 0.1409, 0.9265], ["O", "1a", 0.6136, 0.0992, 0.4577], ["O", "1a", 0.69, 0.7854, 0.1264], ["O", "1a", 0.6995, 0.4233, 0.7604], ["O", "1a", 0.7836, 0.3056, 0.1315], ["O", "1a", 0.8102, 0.9237, 0.7653], ["O", "1a", 0.8914, 0.6095, 0.4561]], "relaxed_in": "r²SCAN+U (U = 1.7 eV on Mn and 1 eV on V)", "starting_structure": "a calculated one from the Materials Project"}, "ground_state": {"method": "r²SCAN+U", "program": "dft", "energy_above_hull_meV_per_atom": 77, "magnetic_order": "ferromagnetic"}, "notes_on_the_results": {"notes": ["Holes: 1.56 mₑ at 13° from [1−10], 6.17 at 17° from [110] and 230 normal to the ab plane, with a harmonic mean of 3.71. Their density-of-states mass, that of one band with both spins which would hold as many carriers as all their valleys do, is 3.84 mₑ. At the edge's own wavevector, the next band of its spin lies 0.50 eV lower. Among the states within 0.1 eV of the edge, that vertical distance falls to about 0.38 eV. The other spin's edge lies about 1.34 eV lower.", "The gap of these bands, 0.98 eV, is well under HSE06's, 2.31, but HSE06 can overstate the gaps of such compounds, so either may be the nearer.", "The remaining notes are on the crystal's structure and ground state.", "Learned potentials relaxed some other structures of this formula and put them higher, and DFT didn't calculate them, so one may still be lower."], "on_the_method": {"known_error": "We have no test on magnets or on bands as narrow as its electrons' and holes', whose masses depend strongly on the functional and the U, and whose real carriers often hop as small polarons."}}, "run_times": {"this_property": ["r²SCAN+U single point with band energies, 6 runs (18 atoms, 192 k-points, spin-polarised): from 33 s (bands at 2 k-points) to 2.8 min (bands at 320 k-points) on 16 vCPUs (Intel Xeon), summing to 11 min.", "BoltzTraP2, band interpolation and Boltzmann transport (18 atoms, 7 bands, 676 irreducible k-points): 16 s on 4 vCPUs (AMD EPYC).", "Together these used 2.8 vCPU-hours."]}}